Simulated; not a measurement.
{"property": "binding of a point defect to a dislocation", "host": "SiC", "host_structure": "4H", "dislocation": "threading edge (a-type) dislocation", "burgers_vector": "1/3⟨11-20⟩, 3.08 Å long", "line": "[0001]", "glide_plane": "{1-100}", "form": "a bonding from a further search", "defect": "Mg in place of Si", "series": ["Substitutes for Si, and its vacancy, at the threading edge (a-type) dislocation in 4H-SiC, by defect", "Mg in place of Si at the dislocations of 4H-SiC, by dislocation"], "definition": "The defect's energy in the perfect crystal less that at its best place found at the core, each over the same cell without it, so that a positive value means attraction. The defect is defined by the atoms added and removed, and may take any shape. The main value has the Fermi level at the middle of each method's own gap, and on each side the charge that HSE06 makes stable there, among those found. The cores' own bands keep their filling.", "cell": "A periodic cell of 480 atoms, 10.1 Å long along the line, has two straight dislocations of opposite sign. Each lies 14 Å from the nearest other, and the cell was strained to cancel its mean stress, except along the line. One dislocation takes the defect.", "method": "Plane-wave PAW DFT in our DFT code, at 0 K, with no vibrations or spin–orbit coupling. Every run has a cutoff of 330 eV (the middle of its fade, and below the program's default for many elements) and Gaussian smearing of 0.01 eV. r²SCAN relaxed the structures, at its own lattice. The values in HSE06 and a dielectric-dependent r²SCAN hybrid (15.1% exact exchange, which is 1/ε∞ in r²SCAN) are single points on those. Each supercell's energy follows our DFT code's search for lower electronic states, magnetic ones included. The reference is a perfect supercell of 480 atoms with the same length along the line. Forces are under 0.02 eV/Å, at the k-point (¼, ¼, ¼). Charged cells have Kumagai and Oba's correction, with r²SCAN's static permittivity (a mean of 10.0), and the two cells are aligned by the potential at the atoms farthest from the cores. A charge counts only where our own test finds its carriers bound to the defect, and not spread through the cell or along a core. A carrier that only a hybrid's own relaxation would trap is missed.", "search": "At the core the learned potential PET-MAD made 74 relaxations, from unlike sites and from random leaps. At each charge of the main search another learned potential relaxed 54 starts. DFT relaxed 23 structures: the lowest of those and some sites picked for their strain or bonding, and at other charges its own lowest and some with a bond opened. The perfect crystal was searched likewise, with 12 in DFT.", "known_errors": "This kind of calculation missed its small check against measurements. In Si, r²SCAN binds neutral O 44% and neutral B 90% more strongly than measured, and neutral Au 53% more weakly, though measurements average over sites. A weaker check of sites, mostly against images of nitride alloys, passed with 9 of 10: in eight cases in GaN, AlN and diamond (four from one experiment) r²SCAN puts the solute on the observed side of the core, as its size alone would, and in GaN it picks the dislocation that gathers more Al, but not the one that gathers more Mg. Binding energies in other hosts, and the charge levels, are unchecked. In 15 repeats, a cell with 1.8 times the atoms changed r²SCAN's binding by 0.025 eV (3%) on average, and by up to 0.08 eV (20%) for a charged dopant in GaAs. In 5, a longer line changed it by 0.016 eV (1%) on average. In 29 random cases, two searches from different seeds, one twice as wide and neither with exchanges of atoms, gave main values within 0.05 eV in 25. For a vacancy and an interstitial in SiC they differed by 0.6 and 0.7 eV (19 and 66%). In 6 cases the energy at some charge differed by over 0.1 eV, so the other charges and the levels are less sure. On 67 bindings in 14 semiconductors, r²SCAN in VASP differed by 0.024 eV (2%) on average, and at most by 0.18 eV (43%), for Cu in InP. That leaves out five in which VASP ended in another spin state, and those in which it gave no value. In 58 tests of r²SCAN, PBEsol and RPBE on small cells, these settings gave forces within 0.5% of those at 600 eV with the default cores.", "doubts": ["Some of these results are doubtful; see the notes after them."], "charge": {"at_the_core": 0, "in_the_perfect_crystal": -2}, "binding_energy_eV": {"r²SCAN": 3.04, "HSE06": 3.5, "dielectric-dependent r²SCAN hybrid": 3.23}, "by_charge": {"+2": {"r²SCAN at the core": "3 C at 2.15–2.25 Å, 0.0 μB, but not stable while the clean core is neutral, so the core itself may hold these carriers", "r²SCAN in the perfect crystal": "leaves holes in a band"}, "+1": {"r²SCAN at the core": "3 C at 2.17–2.21 Å, 1.0 μB", "r²SCAN in the perfect crystal": "4 C at 2.11–2.15 Å, 3.0 μB", "binding_eV": {"r²SCAN": 5.0, "HSE06": 5.54}}, "0": {"r²SCAN at the core": "4 C + 1 Si at 2.18–2.70 Å, 0.0 μB", "r²SCAN in the perfect crystal": "4 C at 2.06–2.12 Å, 2.0 μB", "binding_eV": {"r²SCAN": 4.35, "HSE06": 4.82}}, "−1": {"r²SCAN at the core": "5 C + 1 Si at 2.29–2.71 Å, 1.0 μB", "r²SCAN in the perfect crystal": "4 C at 2.07–2.18 Å, 1.0 μB", "binding_eV": {"r²SCAN": 3.48, "HSE06": 3.56}}, "−2": {"r²SCAN at the core": "4 C at 2.14–2.47 Å, 0.0 μB", "r²SCAN in the perfect crystal": "4 C at 2.09 Å, 0.0 μB", "binding_eV": {"r²SCAN": 2.87, "HSE06": 2.98}}}, "charge_levels": {"about": "Transitions between the charges that count, in eV above the perfect crystal's valence edge, so with no shallow, hydrogen-like ones. HSE06 has only the charges that r²SCAN makes stable in or near its gap, at the core or in the crystal. The core's are given only within the window in which the clean core stays neutral, as judged by the clean array's bands and by opening or forming a bond to trap two carriers, with like trials of one. Here it's narrowed by a deeper trap, which separate runs found by relaxing a guest's charged form without the guest.", "r²SCAN": {"crystal's_gap": 2.61, "in_the_perfect_crystal": {"+1/0": 0.07, "0/−1": 0.45, "−1/−2": 0.84}, "window": [0.69, 1.22], "at_the_core": {"+1/0": 0.72}, "binding_eV_with_the_Fermi_level_at_the_window's_ends": [4.15, 3.2]}, "HSE06": {"crystal's_gap": 3.14, "in_the_perfect_crystal": {"+1/0": 0.34, "0/−1": 0.69, "−1/−2": 1.13}, "window": [0.97, 1.71], "at_the_core": {"+1/0": 1.06}, "binding_eV_with_the_Fermi_level_at_the_window's_ends": [4.63, 3.22]}}, "by_place": {"about": "r²SCAN's binding at each unlike place that it relaxed, with the charge 0 there and in the perfect crystal. It leaves out 1 where the defect didn't hold that charge or the other dislocation changed, which may be lower. The crystal has hexagonal and cubic sites, and the reference is the lower, so a place of the other sort includes their difference.", "columns": ["x from the core's middle (Å)", "y", "the clean site's volume (% over the crystal's)", "nearest atoms", "binding (eV)"], "rows": [[0.5, -0.7, 36.3, "4 C + 1 Si at 2.18–2.70 Å, with 0 μB, for 2 in the crystal", 4.35], [-1.0, 0.1, 27.3, "5 C + 1 Si at 2.28–2.76 Å, with 0 μB, for 2 in the crystal", 3.75], [0.5, -0.7, 36.3, "4 C at 2.18–2.48 Å, with 0 μB, for 2 in the crystal", 3.73], [-1.0, 2.8, -9.8, "3 C at 2.02–2.04 Å, with 0 μB, for 2 in the crystal", 2.05], [1.0, 0.8, 13.6, "4 C + 1 Si at 2.03–2.52 Å, with 0 μB, for 2 in the crystal"]]}, "structures_in_r²SCAN": {"about": "Of the main states. Atoms are given in Å from the guest, with z along the line, and at the core y normal to {1-100}. The crystal's nearest neighbours are 1.89 Å apart. A Löwdin charge depends on its basis, and suits only a comparison of the two places.", "clean_core": {"period_ang": 10.08, "in_10.08_ang_of_line": {"rings_of_3_4_5_or_7_atoms": {"4": 1, "5": 2, "7": 2}, "atoms_without_their_four_usual_neighbours": {"C bonded to 1 C and 3 Si": 2, "C bonded to 3 Si": 3, "Si bonded to 3 C": 3, "Si bonded to 3 C and 1 Si": 2}}, "shortest_and_longest_bonds_ang": {"Si–C": [1.74, 2.07], "Si–Si": [2.21, 2.21], "C–C": [1.63, 1.63]}, "least_and_greatest_bond_angle_deg": [81, 135]}, "at_the_core": {"ang_from_the_core's_middle": 0.9, "side": "away from the extra half-plane (stretched)", "clean_site's_Voronoi_volume_percent_over_the_crystal's": 36.3, "clean_site's_neighbours": {"C": 3}, "electron's_potential_energy_at_the_clean_site_over_the_far_atoms'_eV": -0.25, "nearest_atoms": "4 C + 1 Si at 2.18–2.70 Å", "ang_off_its_site": 0.7, "host_atoms_that_moved_over_0.3_bonds": 1, "Lowdin_charge_e": 1.53, "moment_added_to_the_cell_muB": 0.0, "atoms": ["Mg 0.00 0.00 0.00", "C -0.17 1.22 1.80", "C 0.00 -2.11 -0.55", "C 2.23 0.75 -0.54", "C -2.32 0.78 -0.56", "Si -0.11 2.68 0.27", "Si 0.00 -1.97 -2.42", "Si 2.07 0.70 -2.36", "Si -2.15 0.71 -2.37", "Si 1.59 -2.94 0.06", "Si -1.58 -2.95 0.05"]}, "in_the_perfect_crystal": {"nearest_atoms": "4 C at 2.09 Å", "ang_off_its_site": 0.03, "host_atoms_that_moved_over_0.3_bonds": 0, "Lowdin_charge_e": 1.58, "moment_added_to_the_cell_muB": 0.0, "charge_correction_eV": 0.33, "atoms": ["Mg 0.00 0.00 0.00", "C 1.71 0.99 -0.66", "C 0.00 -1.98 -0.66", "C -1.71 0.99 -0.66", "C 0.00 0.00 2.09", "Si 1.56 0.90 -2.47", "Si -1.56 0.90 -2.47", "Si 0.00 -1.80 -2.47", "Si 3.08 0.02 0.02", "Si -3.08 0.02 0.02", "Si -1.52 -2.68 0.02", "Si 1.52 -2.68 0.02", "Si 1.56 2.66 0.02", "Si -1.56 2.66 0.02", "C 0.00 0.00 -3.10", "Si 1.52 -0.88 2.57", "Si -1.52 -0.88 2.57", "Si 0.00 1.75 2.57"]}}, "notes_on_the_results": {"doubts": ["In r²SCAN the clean cell would itself take up charge at that Fermi level, so the neutral line isn't the true reference there.", "The cell's two cores are bonded differently, and the defect's has more dangling bonds than the other, so a better rebuilt core would probably bind less."]}, "run_times": ["r²SCAN relaxation of the host alone in the dipole's cell, with a search for lower electronic states, in our DFT code (480 atoms): 604 s on 16 vCPUs (AMD EPYC).", "a search of a defect's sites and shapes, with the learned potential PET-MAD, 2 runs (480 atoms): 226 to 340 s each on 16 vCPUs (AMD EPYC).", "r²SCAN relaxation of the defect in the dipole's cell, with a search for lower electronic states, in our DFT code, 23 runs (480 atoms): 20 to 96 s each on one H100.", "relaxations with a learned potential, and not DFT, 10 runs (480 atoms): 3 to 24 s each on one shared H100.", "r²SCAN relaxation of the host after the guest has left, in the dipole's cell, with a search for lower electronic states, in our DFT code, 4 runs (480 atoms): 22 to 52 s each on one H100.", "HSE06 single point of the defect in the dipole's cell, with a search for lower electronic states, in our DFT code, 5 runs (480 atoms): 26 to 29 s each on one H100.", "HSE06 single point of the host alone in the dipole's cell, with a search for lower electronic states, in our DFT code (480 atoms): 24 s on one H200.", "r²SCAN relaxation of carriers that the clean core traps, in the dipole's cell, with a search for lower electronic states, in our DFT code, 13 runs (480 atoms): 650 to 3,974 s each on 16 vCPUs (AMD EPYC, Intel Xeon).", "HSE06 single point of carriers that the clean core traps, in the dipole's cell, with a search for lower electronic states, in our DFT code, 2 runs (480 atoms): 26 to 27 s each on one H200.", "HSE06 single point of carriers that the clean core traps, in the dipole's cell, with a search for lower electronic states, in our DFT code, 4 runs (480 atoms): 965 to 1,802 s each on 16 vCPUs (AMD EPYC, AMD EPYC 9755, Intel Xeon).", "r²SCAN relaxation of the host after the guest has left, in the dipole's cell, with a search for lower electronic states, in our DFT code (480 atoms): 831 s on 16 vCPUs (Intel Xeon).", "dielectric-dependent r²SCAN hybrid single point of the defect in the dipole's cell, with a search for lower electronic states, in our DFT code (480 atoms): 31 s on one H100.", "dielectric-dependent r²SCAN hybrid single point of the host alone in the dipole's cell, with a search for lower electronic states, in our DFT code (480 atoms): 31 s on one H200.", "r²SCAN relaxation of the host alone in the perfect supercell, with a search for lower electronic states, in our DFT code (480 atoms): 204 s on 16 vCPUs (AMD EPYC).", "r²SCAN relaxation of the defect in the perfect supercell, with a search for lower electronic states, in our DFT code, 12 runs (480 atoms): 16 to 86 s each on one H100.", "HSE06 single point of the defect in the perfect supercell, with a search for lower electronic states, in our DFT code, 4 runs (480 atoms): 26 to 27 s each on one H100.", "HSE06 single point of the host alone in the perfect supercell, with a search for lower electronic states, in our DFT code (480 atoms): 27 s on one H100.", "dielectric-dependent r²SCAN hybrid single point of the defect in the perfect supercell, with a search for lower electronic states, in our DFT code (480 atoms): 33 s on one H100.", "dielectric-dependent r²SCAN hybrid single point of the host alone in the perfect supercell, with a search for lower electronic states, in our DFT code (480 atoms): 33 s on one H100."]}